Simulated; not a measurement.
{"formula": "NbMnFeGe", "space_group": "F-43m", "property": "band gap", "method": {"name": "HSE06, without phonons or spin–orbit coupling", "program": "dft", "known_error": "In our tests HSE06 closed several narrow gaps, of up to 0.3 eV, and an optical one of 0.75 eV. A zero can also be false where the real crystal has a lower symmetry."}, "notes": ["The remaining notes are on the crystal's structure and ground state.", "r²SCAN puts the magnetic metals Cr, Fe and Co too low in energy beside many of their compounds, so one that has been made can seem unstable, most of all where that element is among its competing phases.", "r²SCAN can give a metal moments that are too large, or that the real one lacks, and can choose the wrong order."], "caution": "The crystal's structure or ground state is in some doubt; see the notes after the results.", "structure": {"cell": {"a": 6.023}, "sites": [["Nb", "4a", 0, 0, 0], ["Mn", "4c", 0.25, 0.25, 0.25], ["Fe", "4d", 0.75, 0.75, 0.75], ["Ge", "4b", 0.5, 0.5, 0.5]], "relaxed_in": "r²SCAN", "starting_structure": "a calculated one from the Open Quantum Materials Database"}, "values": {"band_gap_eV": 0.0}, "ground_state": {"method": "r²SCAN", "program": "dft", "energy_above_hull_meV_per_atom": 267, "band_gap_eV": 0.0, "magnetic_order": "antiferromagnetic"}, "notes_on_the_results": {"notes": ["The remaining notes are on the crystal's structure and ground state.", "In its magnetic order, a distortion strains the crystal by up to 1.4%, which is averaged out in the structure that is given."]}, "run_times": {"this_property": ["HSE06 single point with band energies (8 atoms, 245 k-points, bands at 9 k-points, spin-polarised): 2.1 min on 16 vCPUs (Intel Xeon).", "HSE06 single point (8 atoms, 245 k-points, spin-polarised): 38 s on 16 vCPUs (AMD EPYC).", "Together these used 43 vCPU-minutes."]}}